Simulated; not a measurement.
{"title": "The residual resistivity of TiN (rock salt) with C on sites of N, 5.8 for each 100 of all its sites, which is 12% of its N sites", "composition, at.%": {"Ti": 50.0, "N": 44.2, "C": 5.8}, "the perfect crystal": "TiN (rock salt), Fm-3m (225)", "series": ["The residual resistivity of TiN (rock salt) with C on sites of N", "The residual resistivity of TiN (rock salt) with defects, about 6 for each 100 of all the crystal's sites", "The residual resistivity of nitrides with C on sites of N, about 6 for each 100 of all the crystal's sites"], "method": "The Kubo–Greenwood formula, summed by our own script on the levels and velocities of plane-wave PAW DFT in VASP 6.6.1, in r²SCAN, PBEsol and LDA, all on structures that PBEsol relaxed at 520 eV on 2×2×2 k-points. Each method has one self-consistent run on each cell, on 8 other inequivalent k-points, at 400 eV, with a Gaussian smearing of 0.1 eV and the PBE PAW datasets C, N and Ti_pv. The runs have no spin, and no moments were tried. A periodic cell conducts perfectly by itself, so each one's conductivity, as a mean over directions, was summed with an added scattering rate η of 0.1 to 0.5 eV (a Lorentzian's half width), and fitted to 1/(ρ + aη) + cη. The result is the cells' mean ρ, and the extrapolation is our own. The atoms are at rest, so it leaves out phonons, as well as grain boundaries, surfaces, spin–orbit coupling and localisation beyond the cell.", "structures found by": "Three supercells of different shapes each had 104 Ti and 104 N sites. In each, 12 random N atoms were replaced by C. Each cell was shaken and relaxed on the learned potential PET-MAD, and PBEsol then relaxed its atoms and its cell. The disorder is frozen in, and wasn't annealed. We didn't calculate whether the crystal would hold so much, or would hold it in this form, so a real film may instead have other defects, clusters or a second phase.", "our tests": "We compared about 680 of our results with about 3 defects for each 100 sites, in PBEsol, with the dilute limit by another method and program, which they needn't match exactly. In hosts with ample carriers, about 530 defects with no spin gave a median of 0.99 times that limit, with four fifths between 0.78 and 1.22 times, and all between 0.3 and 2.5. Another 70 weak scatterers, whose limit is under 5 µΩ·cm, gave 0.8 to 2.3 times, and 34 that were run with spin 0.2 to 1.9. In semimetals and other hosts with few carriers, 46 gave 0.1 to 3.3 times. That leaves out the cases that we call unresolved and ten whose guests lay in another place, and no larger amount was compared. The functionals share these errors, so their spread is no bound on them.", "lab check": "This method narrowly passed its lab check on crystals. r²SCAN (or PBEsol, for three with moments) was off by a factor of 1.32 on average, where our limit for passing is 1.35, against the measured residual resistivities of 21 crystals with 2 to 26% of vacancies or solutes. It gave 0.6 to 1.3 times the measured value, but 3.5 times for one nitride whose perfect crystal is unstable. It put in the right order all ten pairs that differ only in amount, and whose measured values differ by over 20%. None had interstitials or exchanged atoms, and none was of NiAl, TiN, Ru, Mo, Rh or Ir.", "results": {"r²SCAN": {"the residual resistivity, in µΩ·cm": 3.7, "the same from each cell alone, µΩ·cm": [3.3, 4.1, 3.6], "the same from η of 0.2 to 0.6 eV, µΩ·cm": 4.3, "the same for the perfect crystal, which should give zero, µΩ·cm": 0.2, "states at the Fermi level, per eV and atom": 0.37, "the perfect crystal's states there": 0.41}, "PBEsol": {"the residual resistivity, in µΩ·cm": 3.7, "the same from each cell alone, µΩ·cm": [3.4, 4.1, 3.6], "the same from η of 0.2 to 0.6 eV, µΩ·cm": 4.4, "the same for the perfect crystal, which should give zero, µΩ·cm": 0.2, "states at the Fermi level, per eV and atom": 0.38, "the perfect crystal's states there": 0.42}, "LDA": {"the residual resistivity, in µΩ·cm": 3.7, "the same from each cell alone, µΩ·cm": [3.4, 4.1, 3.6], "the same from η of 0.2 to 0.6 eV, µΩ·cm": 4.4, "the same for the perfect crystal, which should give zero, µΩ·cm": 0.2, "states at the Fermi level, per eV and atom": 0.38, "the perfect crystal's states there": 0.42}}, "the methods' range, as % of their mean": 0, "the resistivity over the number of defects for each 100 of all the sites, µΩ·cm": {"r²SCAN": 0.64, "PBEsol": 0.64, "LDA": 0.64}, "each element's rough share of the states at the Fermi level within the atoms' spheres, in r²SCAN, %": {"Ti": 89, "N": 10, "C": 1}, "the relaxed cells, in PBEsol": {"density, g/cm³": 5.45, "the perfect crystal's density, g/cm³": 5.51, "swelling over the perfect crystal with as many sites, % by volume (unsure by 0.5 points or more)": 0.7, "the largest principal strain of any cell against the perfect crystal, at equal volumes, % (unsure by up to 2 points)": 0.2, "rms move of the atoms from their sites, Å": 0.01, "shortest and typical distance from an atom of the first element to the nearest of the second, Å": {"C–C": [2.98, 2.99], "C–N": [2.96, 2.98], "C–Ti": [2.09, 2.09], "N–N": [2.96, 2.97], "N–Ti": [2.09, 2.1], "Ti–Ti": [2.94, 2.97]}}, "the first cell": {"vectors, Å": [[6.331, -8.442, 6.327], [-10.55, -6.327, 0.005], [4.229, -6.332, -10.552]], "atoms, Å": [["C", 6.34, -14.77, -2.12], ["C", -6.32, -10.55, -6.32], ["C", 2.12, -6.33, -2.11], ["C", 0.01, -10.56, 0.0], ["C", 4.22, -10.55, 4.22], ["C", -2.11, -6.34, -2.11], ["C", 0.01, -6.32, 0.01], ["C", 0.0, -8.44, 2.12], ["C", 4.22, -6.33, 4.21], ["C", 0.01, -18.99, -4.22], ["C", -4.23, -6.33, 0.01], ["C", -2.11, -14.76, -6.33], ["N", -2.11, -16.87, -4.21], ["N", -2.11, -8.44, -8.44], ["N", 8.44, -12.66, -2.1], ["N", 0.0, -16.87, -2.11], ["N", 2.12, -10.55, -6.33], ["N", 4.22, -8.45, -6.33], ["N", -4.21, -12.66, -6.33], ["N", 0.01, -14.76, -4.21], ["N", 2.11, -12.66, -4.22], ["N", 4.22, -10.55, -4.22], ["N", -4.22, -14.77, -4.21], ["N", 2.11, -14.78, -2.11], ["N", 4.22, -12.66, -2.11], ["N", 6.34, -10.54, -2.11], ["N", -2.1, -14.77, -2.1], ["N", -4.21, -8.44, -6.33], ["N", 4.22, -14.77, -0.01], ["N", 6.33, -12.66, 0.0], ["N", -2.11, -16.88, 0.0], ["N", -2.09, -10.54, -6.33], ["N", 0.0, -8.44, -6.33], ["N", 2.11, -6.33, -6.33], ["N", -2.1, -12.65, -4.21], ["N", 0.01, -10.55, -4.23], ["N", 2.11, -8.44, -4.22], ["N", 4.23, -6.34, -4.22], ["N", -4.21, -10.55, -4.22], ["N", 0.01, -12.67, -2.11], ["N", 2.12, -10.56, -2.12], ["N", 4.23, -8.45, -2.12], ["N", -4.2, -12.66, -2.11], ["N", 0.01, -14.78, 0.0], ["N", 2.12, -12.67, 0.0], ["N", 4.23, -10.55, -0.01], ["N", -4.21, -14.77, 0.0], ["N", -4.22, -6.33, -4.23], ["N", 4.22, -12.66, 2.1], ["N", 6.34, -10.55, 2.1], ["N", -2.1, -14.77, 2.12], ["N", -2.1, -8.44, -4.23], ["N", 0.0, -6.33, -4.23], ["N", 2.11, -4.22, -4.22], ["N", -6.33, -8.44, -4.21], ["N", -2.11, -10.56, -2.11], ["N", 0.0, -8.45, -2.13], ["N", -6.32, -10.55, -2.1], ["N", -2.1, -12.67, 0.0], ["N", 2.13, -8.45, -0.01], ["N", 4.24, -6.33, -0.01], ["N", -4.22, -10.56, 0.0], ["N", 0.01, -12.67, 2.12], ["N", 2.12, -10.56, 2.11], ["N", 4.23, -8.44, 2.1], ["N", -4.21, -12.66, 2.1], ["N", -6.34, -6.33, -2.11], ["N", 2.11, -12.66, 4.22], ["N", -4.21, -14.77, 4.22], ["N", -4.22, -8.45, -2.11], ["N", 0.01, -4.21, -2.11], ["N", -8.43, -8.43, -2.1], ["N", -2.12, -8.45, 0.0], ["N", 2.11, -4.21, 0.0], ["N", -6.34, -8.44, 0.0], ["N", -2.12, -10.55, 2.11], ["N", 2.12, -6.33, 2.12], ["N", -6.33, -10.55, 2.11], ["N", -2.1, -12.66, 4.22], ["N", 0.0, -10.55, 4.23], ["N", 2.11, -8.44, 4.21], ["N", 0.01, -16.87, -6.34], ["N", -6.33, -4.21, 0.0], ["N", 6.34, -16.88, -4.23], ["N", 8.45, -14.77, -4.22], ["N", -2.11, -4.21, 0.01], ["N", 0.0, -2.11, 0.01], ["N", -8.45, -6.33, 0.0], ["N", -4.22, -8.45, 2.11], ["N", -2.11, -6.33, 2.13], ["N", 0.0, -4.21, 2.12], ["N", -4.22, -14.77, -8.44], ["N", 2.12, -14.77, -6.33], ["N", 4.22, -12.66, -6.32], ["N", 6.33, -10.55, -6.33], ["N", 2.12, -16.88, -4.22], ["N", 4.22, -14.77, -4.22], ["N", 6.32, -12.65, -4.22], ["N", -2.11, -12.65, -8.44], ["N", 0.01, -10.55, -8.44], ["N", 2.12, -8.44, -8.43], ["N", 4.23, -6.34, -8.44], ["N", -4.21, -10.55, -8.44], ["N", 0.01, -12.66, -6.32], ["Ti", 6.35, -12.66, -6.33], ["Ti", 2.11, -18.99, -4.23], ["Ti", 4.22, -16.88, -4.21], ["Ti", 6.33, -14.76, -4.21], ["Ti", 8.46, -12.66, -4.23], ["Ti", 0.0, -12.67, -8.45], ["Ti", 2.11, -10.55, -8.43], ["Ti", 4.23, -8.44, -8.44], ["Ti", -2.1, -16.87, -6.33], ["Ti", -0.01, -14.76, -6.33], ["Ti", 2.11, -12.66, -6.32], ["Ti", 4.22, -10.56, -6.33], ["Ti", 0.01, -16.89, -4.22], ["Ti", 2.12, -14.77, -4.22], ["Ti", 4.21, -12.66, -4.21], ["Ti", 6.33, -10.55, -4.22], ["Ti", 0.01, -18.99, -2.11], ["Ti", 2.12, -16.88, -2.11], ["Ti", 4.24, -14.77, -2.11], ["Ti", 6.33, -12.67, -2.11], ["Ti", -4.21, -12.66, -8.44], ["Ti", -2.1, -10.55, -8.44], ["Ti", 0.01, -8.42, -8.44], ["Ti", 2.1, -6.33, -8.44], ["Ti", -4.2, -14.77, -6.33], ["Ti", -2.1, -12.66, -6.33], ["Ti", 0.02, -10.55, -6.34], ["Ti", 2.11, -8.44, -6.32], ["Ti", 4.22, -6.32, -6.33], ["Ti", -2.1, -14.76, -4.23], ["Ti", 0.01, -12.65, -4.22], ["Ti", 2.12, -10.55, -4.23], ["Ti", 4.22, -8.45, -4.23], ["Ti", -2.11, -16.87, -2.1], ["Ti", -0.01, -14.77, -2.11], ["Ti", 2.11, -12.67, -2.11], ["Ti", 4.23, -10.55, -2.12], ["Ti", 0.01, -16.9, 0.0], ["Ti", 2.11, -14.77, -0.01], ["Ti", 4.22, -12.66, -0.01], ["Ti", 6.34, -10.55, -0.01], ["Ti", -4.23, -10.55, -6.33], ["Ti", -2.1, -8.44, -6.33], ["Ti", 0.0, -6.33, -6.35], ["Ti", 2.13, -4.22, -6.32], ["Ti", -4.21, -12.66, -4.22], ["Ti", -2.1, -10.55, -4.22], ["Ti", 0.0, -8.44, -4.23], ["Ti", 2.11, -6.33, -4.21], ["Ti", -4.21, -14.76, -2.1], ["Ti", -2.1, -12.67, -2.11], ["Ti", 0.0, -10.56, -2.1], ["Ti", 2.12, -8.43, -2.12], ["Ti", 4.22, -6.33, -2.12], ["Ti", -2.1, -14.77, 0.01], ["Ti", 0.01, -12.65, 0.0], ["Ti", 2.11, -10.56, 0.0], ["Ti", 4.23, -8.45, -0.01], ["Ti", -2.11, -16.88, 2.12], ["Ti", 0.0, -14.78, 2.11], ["Ti", 2.12, -12.67, 2.1], ["Ti", 4.23, -10.55, 2.12], ["Ti", -6.32, -10.55, -4.22], ["Ti", -4.21, -8.44, -4.22], ["Ti", -2.11, -6.33, -4.21], ["Ti", 0.0, -4.22, -4.22], ["Ti", -4.22, -10.56, -2.1], ["Ti", -2.11, -8.43, -2.12], ["Ti", 0.01, -6.33, -2.1], ["Ti", 2.12, -4.23, -2.11], ["Ti", -4.21, -12.67, -0.01], ["Ti", -2.1, -10.56, 0.0], ["Ti", 0.0, -8.44, 0.0], ["Ti", 2.12, -6.33, -0.01], ["Ti", -4.2, -14.77, 2.1], ["Ti", -2.1, -12.66, 2.11], ["Ti", 0.0, -10.55, 2.1], ["Ti", 2.1, -8.44, 2.1], ["Ti", 4.22, -6.33, 2.12], ["Ti", -2.11, -14.76, 4.22], ["Ti", 0.01, -12.66, 4.22], ["Ti", 2.12, -10.55, 4.22], ["Ti", 4.22, -8.44, 4.21], ["Ti", -6.32, -8.44, -2.11], ["Ti", -4.22, -6.33, -2.1], ["Ti", -2.11, -4.22, -2.11], ["Ti", -0.01, -2.11, -2.11], ["Ti", -6.33, -10.55, 0.01], ["Ti", -4.23, -8.43, 0.0], ["Ti", -2.11, -6.33, 0.0], ["Ti", 0.0, -4.23, 0.01], ["Ti", -4.22, -10.55, 2.1], ["Ti", -2.09, -8.44, 2.12], ["Ti", 0.0, -6.33, 2.1], ["Ti", 2.11, -4.21, 2.11], ["Ti", -4.23, -12.66, 4.22], ["Ti", -2.11, -10.55, 4.22], ["Ti", 0.01, -8.44, 4.21], ["Ti", -8.44, -8.43, 0.0], ["Ti", -6.33, -6.33, 0.0], ["Ti", -4.22, -4.23, 0.01], ["Ti", -2.11, -2.11, -0.02], ["Ti", 0.01, -21.08, -4.22], ["Ti", -6.34, -8.44, 2.13]]}, "run_times": ["relaxations with the learned potential PET-MAD, and not DFT, 4 runs (208 atoms): 31 to 37 s each on 4 vCPUs (AMD EPYC).", "PBEsol relaxation, in VASP, 4 runs (208 atoms): 1,105 to 2,885 s each on 32 vCPUs (AMD EPYC).", "r²SCAN single point with optical matrix elements, in VASP, 6 runs (208 atoms): 2,061 to 3,092 s each on 32 vCPUs (AMD EPYC).", "PBEsol single point with optical matrix elements, in VASP, 6 runs (208 atoms): 1,180 to 2,740 s each on 32 vCPUs (AMD EPYC, Intel Xeon).", "LDA single point with optical matrix elements, in VASP, 6 runs (208 atoms): 1,536 to 2,626 s each on 32 vCPUs (AMD EPYC, Intel Xeon)."]}